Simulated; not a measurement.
{"formula": "CaZrO3", "space_group": "R3c", "property": "band gap under pressure", "method": {"name": "r²SCAN, from cells of slightly less and more volume with the shape and atoms relaxed, at 0 K", "program": "dft", "known_error": "In our tests of r²SCAN on nine mostly stiff crystals without moments, the gap's dE/d ln V was on average 1.0 eV from the measured one and its dE/dP 7 meV per GPa, though a soft crystal's error per GPa can be many times that."}, "notes": ["The remaining notes are on the crystal's structure and ground state.", "The gap in r²SCAN is typically 20 to 30% too narrow, by our tests."], "structure": {"cell": {"a": 5.653, "c": 14.361}, "sites": [["Ca", "6a", 0, 0, 0], ["Zr", "6a", 0, 0, 0.2253], ["O", "18b", 0.075, 0.3481, 0.2942]], "relaxed_in": "r²SCAN", "starting_structure": "a calculated one from the Open Quantum Materials Database"}, "values": {"gap_slope_with_pressure_meV_per_GPa": 14.7, "gap_slope_with_log_volume_eV": -2.23, "least_direct_gap_slope_with_log_volume_eV": -2.36, "hydrostatic_bulk_modulus_GPa": 152}, "measured": ["Measured on CaZrO3 (Pnma): bulk modulus 154 GPa (high-pressure diffraction).", "Measured on CaZrO3 (Pnma): bulk modulus 154 GPa."], "ground_state": {"method": "r²SCAN", "program": "dft", "energy_above_hull_meV_per_atom": 12, "band_gap_eV": 4.98, "magnetic_order": "none"}, "notes_on_the_results": {"notes": ["With 2% less and more volume (steps of 0.02 in ln V), and the shape and atoms relaxed, the pressure changes by +3.18 and −2.92 GPa, which is a bulk modulus of 152 GPa. Each 1% of volume changes a by 0.24% and c by 0.51%.", "The r²SCAN gap changes by +45 meV when squeezed and by −44 meV when stretched, so dE/d ln V is −2.23 eV and dE/dP is 14.7 meV per GPa.", "The least direct gap changes by +47 meV when squeezed and by −47 meV when stretched, so its dE/d ln V is −2.36 eV and its dE/dP is 15.5 meV per GPa.", "The remaining notes are on the crystal's structure and ground state.", "The crystal lies 12 meV per atom above another structure of this formula, a measured one (COD 1532747) in space group Pnma."]}, "run_times": {"this_property": ["r²SCAN relaxation in a fixed cell, 5 runs (10 atoms, 7×7×7 k-mesh): from 8 s (3 steps) to 10 s (2 steps) on 16 vCPUs (AMD EPYC), summing to 47 s.", "r²SCAN single point with band energies, 3 runs (10 atoms, 4×4×4 k-mesh, bands at 40 k-points): 10 s each on 4 vCPUs (AMD EPYC), summing to 30 s.", "Together these used 15 vCPU-minutes."]}}